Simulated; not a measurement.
{"formula": "FePdSb6", "space_group": "C2/m", "property": "Mössbauer parameters", "of": {"nucleus": "57Fe"}, "method": {"name": "r²SCAN", "program": "dft", "known_error": "These runs use's own PAW data, which differ from the ground state's."}, "notes": ["The parameters are for atoms at rest. Velocities are for the γ ray of 14.41 keV. The splitting has the sign of eQVzz, for the excited level's tabulated quadrupole moment Q of +160 mb (Stone, IAEA, INDC(NDS)-0833, 2021).", "The isomer shift is against α-iron, at room temperature, from the density at the nucleus by a straight line that is fitted to the measured shifts of 37 sites.", "Spin–orbit coupling is left out, which can move the gradients at and beside Sb. In our tests it moved some heavy elements' by next to nothing, and Bi's in Bi₂Se₃ by over half."], "caution": "The crystal's structure or ground state is in some doubt; see the notes after the results.", "values": {"sites": {"Fe": {"isomer_shift_mm_per_s": 0.34, "quadrupole_splitting_mm_per_s": -0.24, "Vzz_1e21_V_per_m2": -1.31, "asymmetry": 0.74, "Vzz_axis": "at 59° to its shortest bond (to Sb)"}}}, "structure": {"cell": {"a": 13.046, "b": 9.224, "c": 9.251, "beta": 134.79}, "sites": [["Fe", "4e", 0.25, 0.25, 0], ["Pd", "4f", 0.25, 0.25, 0.5], ["Sb", "4i", 0.1506, 0, 0.3021], ["Sb", "4i", 0.1738, 0, 0.0145], ["Sb", "8j", 0.0098, 0.3436, 0.8483], ["Sb", "8j", 0.1553, 0.1622, 0.6657]], "relaxed_in": "r²SCAN", "starting_structure": "a calculated one from the Materials Project"}, "ground_state": {"method": "r²SCAN", "program": "dft", "energy_above_hull_meV_per_atom": 0, "magnetic_order": "none"}, "notes_on_the_results": {"notes": ["By Löwdin's projections in the DFT code, Fe's d orbitals hold 7.17 electrons, and dxy + dx²−y² − (dxz + dyz)/2 − dz² is −0.06, with z along the axis of Vzz. These counts move charge from anions to cations, so they compare only between sites with like neighbours, and to about 0.03 electron. A positive imbalance makes Vzz more positive, but uneven p orbitals, which aren't counted, often outweigh it.", "The remaining notes are on the crystal's structure and ground state.", "The ground state's bands, in r²SCAN, touch or overlap only slightly, and that functional can close a real gap."]}, "run_times": {"this_property": ["r²SCAN single point with electric field gradients (16 atoms, 500 k-points): 74 s on 16 vCPUs (Intel Xeon).", "r²SCAN single point with electric field gradients on a coarser k-mesh as a check (16 atoms, 252 k-points): 1.7 min on 4 vCPUs (Intel Xeon).", "r²SCAN single point (16 atoms, 105 k-points): 32 s on 16 vCPUs (Intel Xeon).", "Together these used 35 vCPU-minutes."]}}